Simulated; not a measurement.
{"material": "amorphous Zn₀.₆Al₀.₄O₁.₂ on Si₃Ge", "family": "amorphous insulators on silicon, germanium and other cubic channels", "design": {"channel": "Si3Ge", "host": "Zn", "guest": "Al", "share": 0.4, "nitrogen": 0}, "what": "one periodic stack of amorphous Zn₀.₆Al₀.₄O₁.₂ and Si₃Ge(001), with two interfaces", "formula": "Al28Zn42Ge24O100Si64", "method": "A stack is periodic, with two abrupt interfaces on Si₃Ge(001), and has no native oxide, interlayer, hydrogen or fixed charge. The insulator has just enough extra anions to take the electrons of the faces' cut bonds. The channel is an unstrained, ordered cell of eight atoms, and not a random alloy. The insulator was melted and quenched between the faces by the learned potential PET-MAD, with every mass set to 25 u, under restraints that keep the channel whole, its back bonds free of anions, the anions apart and the film unpolarised. Then r²SCAN relaxed it for up to about eight steps at one k-point, with the channel's inner planes held, and lined up the two sides by the potentials at their atoms. The insulator's edges are medians over 6 cells of the glass alone, which PET-MAD quenched and r²SCAN relaxed. They are from PBE0 with 1/ε∞ of exact exchange, in one snapshot of PET-MAD's zero-point and 300 K vibrations. The channel's edges are HSE06's at r²SCAN's lattice, with the valence edge raised as spin–orbit coupling raises r²SCAN's. The code is our DFT code, but for the channel's lattice and spin–orbit shift and the glass's ε∞, which are VASP's.", "check_against_measurements": {"summary": "This method failed its check, against internal photoemission from one group on 12 channels and photoemission from seven groups on silicon. Between channels, a change in the insulator's conduction edge over the channel's valence edge was 0.68 eV off (root mean square), where 0.5 was allowed and predicting no change gives 0.70. A change of insulator was 0.69 eV off for electrons, against 0.64, and 0.87 for holes, against 0.92. Without silica, both were about twice as far off as predicting no change. Against internal photoemission, the conduction edges of insulators other than silica lay 0.5 eV too low on silicon, on average, and 0.5 eV too high on germanium. Barriers for holes were 0.7 eV too high on average, and Al₂O₃'s and HfO₂'s on silicon 0.9 to 2.3 eV too high. Nine of the alloy channels weren't compared, SiGe among them. The channel's gap, which the barrier for electrons subtracts, is unchecked, as are the density, the permittivity and the bonds.", "properties": {}}, "caveats": ["The potential feels no long-range field, and it sets where the ions near the interface end up, and so the interface's dipole. Melting eight pairs again in r²SCAN moved their mean barriers by up to 0.7 eV, and the standard errors leave that out.", "A stack has a gap if r²SCAN gives it over 0.3 eV at its one k-point. The others are averaged in, and the mean is unsound if they are the majority.", "By our own rule, a cell is partly crystallised if its cations' strongest Bragg peak is over half a perfect crystal's. Glassy ones have 0.15 to 0.4 of it, and some lie between.", "The hybrid's gaps of these glasses can miss those of real films by about 2 eV either way. Silica's is 9.9 eV against a measured 8.9 (Afanas'ev and Stesmans, 2000)."], "this_stack": {"electron_barrier_ev": 0.409, "hole_barrier_ev": 3.41, "r2scan_gap_at_one_k_point_ev": 0.902}, "mean_of_all_stacks": {"electron_barrier_ev": -0.019, "hole_barrier_ev": 3.842, "percent_with_a_gap": 50.0}, "partly_crystallised": false, "strongest_bragg_peak_of_the_cations": 0.185, "mean_atom_of_the_channel_faces": {"bonds_to_insulator_anions": 2.125, "bonds_to_insulator_cations": 0.062, "bonds_along_the_face": 0.0, "share_with_under_four_bonds": 0.0}, "largest_force_left_ev_angstrom": 0.914, "quench_ps": 15.3, "structure_from_learned_potential": {"lattice_angstrom": [[10.99, 0.0, 0.0], [0.0, 10.99, 0.0], [0.0, 0.0, 33.431]], "sites_fractional": [["Si", 0.018, 0.0402, 0.4141], ["Si", 0.2247, 0.2404, 0.411], ["Si", 0.9674, 0.4837, 0.4154], ["Si", 0.2702, 0.7757, 0.4128], ["Si", 0.4741, 0.9944, 0.4141], ["Si", 0.7752, 0.2668, 0.4136], ["Si", 0.5286, 0.5261, 0.4169], ["Si", 0.7188, 0.7367, 0.4294], ["Ge", 0.1137, 0.3814, 0.3716], ["Si", 0.3682, 0.1302, 0.3711], ["Ge", 0.1179, 0.8788, 0.3742], ["Si", 0.3847, 0.6326, 0.3738], ["Ge", 0.6194, 0.3704, 0.3752], ["Si", 0.8813, 0.135, 0.3694], ["Ge", 0.6288, 0.8752, 0.3767], ["Si", 0.8666, 0.6314, 0.3733], ["Si", 0.0018, 0.2542, 0.3274], ["Ge", 0.2476, 0.9997, 0.3294], ["Si", 0.9968, 0.7471, 0.3311], ["Ge", 0.2536, 0.5047, 0.3316], ["Si", 0.4985, 0.2488, 0.3305], ["Ge", 0.7516, 0.0007, 0.3312], ["Si", 0.5046, 0.7542, 0.3304], ["Ge", 0.7493, 0.5001, 0.3308], ["Si", 0.1236, 0.1264, 0.2876], ["Si", 0.3764, 0.3736, 0.2876], ["Si", 0.1236, 0.6264, 0.2876], ["Si", 0.3764, 0.8736, 0.2876], ["Si", 0.6236, 0.1264, 0.2876], ["Si", 0.8764, 0.3736, 0.2876], ["Si", 0.6236, 0.6264, 0.2876], ["Si", 0.8764, 0.8736, 0.2876], ["Si", 0.9986, 0.0014, 0.2475], ["Si", 0.2514, 0.2486, 0.2475], ["Si", 0.9986, 0.5014, 0.2475], ["Si", 0.2514, 0.7486, 0.2475], ["Si", 0.4986, 0.0014, 0.2475], ["Si", 0.7514, 0.2486, 0.2475], ["Si", 0.4986, 0.5014, 0.2475], ["Si", 0.7514, 0.7486, 0.2475], ["Ge", 0.1236, 0.3736, 0.2064], ["Si", 0.3764, 0.1264, 0.2064], ["Ge", 0.1236, 0.8736, 0.2064], ["Si", 0.3764, 0.6264, 0.2064], ["Ge", 0.6236, 0.3736, 0.2064], ["Si", 0.8764, 0.1264, 0.2064], ["Ge", 0.6236, 0.8736, 0.2064], ["Si", 0.8764, 0.6264, 0.2064], ["Si", 0.9986, 0.2486, 0.1644], ["Ge", 0.2514, 0.0014, 0.1644], ["Si", 0.9986, 0.7486, 0.1644], ["Ge", 0.2514, 0.5014, 0.1644], ["Si", 0.4986, 0.2486, 0.1644], ["Ge", 0.7514, 0.0014, 0.1644], ["Si", 0.4986, 0.7486, 0.1644], ["Ge", 0.7514, 0.5014, 0.1644], ["Si", 0.1236, 0.1264, 0.1233], ["Si", 0.3764, 0.3736, 0.1233], ["Si", 0.1236, 0.6264, 0.1233], ["Si", 0.3764, 0.8736, 0.1233], ["Si", 0.6236, 0.1264, 0.1233], ["Si", 0.8764, 0.3736, 0.1233], ["Si", 0.6236, 0.6264, 0.1233], ["Si", 0.8764, 0.8736, 0.1233], ["Si", 0.9963, 0.0009, 0.0817], ["Si", 0.2515, 0.2503, 0.0837], ["Si", 0.0029, 0.4975, 0.084], ["Si", 0.2508, 0.7519, 0.0817], ["Si", 0.497, 0.9977, 0.0834], ["Si", 0.7557, 0.2457, 0.0834], ["Si", 0.5019, 0.5008, 0.0818], ["Si", 0.7514, 0.7479, 0.0828], ["Ge", 0.1235, 0.3693, 0.0421], ["Si", 0.3781, 0.1297, 0.0439], ["Ge", 0.1215, 0.8748, 0.0394], ["Si", 0.3812, 0.6309, 0.0415], ["Ge", 0.6327, 0.3718, 0.0423], ["Si", 0.8836, 0.1338, 0.0401], ["Ge", 0.6158, 0.8645, 0.0424], ["Si", 0.8849, 0.6254, 0.0443], ["Si", 0.0161, 0.2556, 0.9935], ["Ge", 0.2255, 0.0354, 0.0013], ["Si", 0.0179, 0.7253, 0.0008], ["Ge", 0.2376, 0.5171, 0.0032], ["Si", 0.5186, 0.234, 0.0039], ["Ge", 0.7224, 0.0204, 0.0051], ["Si", 0.5148, 0.7269, 0.9969], ["Ge", 0.7936, 0.4745, 0.0016], ["O", 0.4008, 0.0191, 0.8874], ["O", 0.5289, 0.3428, 0.6247], ["Al", 0.0621, 0.195, 0.543], ["Zn", 0.3442, 0.8766, 0.9232], ["O", 0.4686, 0.8106, 0.9588], ["O", 0.7735, 0.1007, 0.7742], ["Zn", 0.5788, 0.1857, 0.4871], ["O", 0.4327, 0.5588, 0.6613], ["Al", 0.2832, 0.9241, 0.6413], ["O", 0.3903, 0.479, 0.7995], ["O", 0.9421, 0.0174, 0.4555], ["Zn", 0.2405, 0.6546, 0.5066], ["Al", 0.4612, 0.5481, 0.51], ["O", 0.6272, 0.0666, 0.6863], ["O", 0.8898, 0.3417, 0.985], ["Zn", 0.7252, 0.78, 0.8507], ["Al", 0.3736, 0.678, 0.6953], ["O", 0.6372, 0.6355, 0.5983], ["Zn", 0.619, 0.5651, 0.9223], ["O", 0.7442, 0.9439, 0.9568], ["O", 0.4279, 0.0377, 0.7548], ["O", 0.3135, 0.2691, 0.9037], ["Zn", 0.0513, 0.5319, 0.8514], ["O", 0.128, 0.1096, 0.8866], ["Zn", 0.9727, 0.7442, 0.7963], ["Zn", 0.542, 0.4287, 0.7711], ["Al", 0.8511, 0.1105, 0.4857], ["Al", 0.5819, 0.6202, 0.6467], ["Al", 0.7383, 0.1016, 0.8291], ["Al", 0.7843, 0.9416, 0.7737], ["O", 0.6454, 0.2012, 0.5429], ["Zn", 0.6957, 0.1868, 0.731], ["Al", 0.2696, 0.0584, 0.767], ["O", 0.739, 0.1926, 0.4562], ["O", 0.5508, 0.2572, 0.7577], ["O", 0.5748, 0.4803, 0.5397], ["Zn", 0.1856, 0.8076, 0.7233], ["Zn", 0.937, 0.4574, 0.584], ["Zn", 0.8108, 0.3364, 0.9266], ["O", 0.7842, 0.7319, 0.7074], ["Zn", 0.4687, 0.858, 0.7732], ["Zn", 0.226, 0.7981, 0.816], ["Zn", 0.9342, 0.3648, 0.6812], ["O", 0.9863, 0.6524, 0.8893], ["O", 0.0846, 0.2735, 0.6795], ["O", 0.2164, 0.9064, 0.7699], ["Al", 0.9643, 0.9822, 0.8472], ["O", 0.2419, 0.6281, 0.7202], ["O", 0.9381, 0.9274, 0.8975], ["O", 0.6421, 0.38, 0.907], ["O", 0.786, 0.0026, 0.5199], ["O", 0.8837, 0.1601, 0.9298], ["O", 0.274, 0.0214, 0.9506], ["O", 0.9059, 0.9921, 0.6867], ["Zn", 0.182, 0.8998, 0.5479], ["Zn", 0.4607, 0.6046, 0.8366], ["O", 0.6317, 0.8018, 0.4666], ["Al", 0.2971, 0.3416, 0.4984], ["O", 0.579, 0.8464, 0.8742], ["Al", 0.5491, 0.0009, 0.8688], ["Zn", 0.044, 0.609, 0.6755], ["Al", 0.7762, 0.5681, 0.7125], ["O", 0.4894, 0.2805, 0.8395], ["O", 0.8501, 0.5772, 0.5526], ["O", 0.6988, 0.5191, 0.7556], ["O", 0.1977, 0.4601, 0.8741], ["O", 0.4464, 0.3143, 0.9728], ["O", 0.5813, 0.909, 0.5872], ["O", 0.201, 0.2314, 0.5215], ["O", 0.6343, 0.4993, 0.8309], ["Zn", 0.8125, 0.2432, 0.5646], ["Zn", 0.0248, 0.7062, 0.465], ["O", 0.0073, 0.4877, 0.6384], ["O", 0.1312, 0.1317, 0.4268], ["Zn", 0.5265, 0.3173, 0.5648], ["Al", 0.4011, 0.3909, 0.6517], ["Zn", 0.2802, 0.1658, 0.6335], ["Al", 0.9106, 0.843, 0.7064], ["Zn", 0.0606, 0.0821, 0.6868], ["O", 0.4766, 0.4989, 0.4609], ["O", 0.5902, 0.7798, 0.6616], ["O", 0.4011, 0.0401, 0.6498], ["O", 0.9002, 0.434, 0.8075], ["Al", 0.7037, 0.5243, 0.5667], ["O", 0.0955, 0.749, 0.5253], ["O", 0.3081, 0.4905, 0.5178], ["O", 0.9519, 0.3441, 0.8818], ["O", 0.2842, 0.3102, 0.4482], ["O", 0.0979, 0.6156, 0.7998], ["Al", 0.8727, 0.6505, 0.9267], ["O", 0.8499, 0.7497, 0.4567], ["O", 0.4242, 0.7052, 0.5193], ["Zn", 0.4633, 0.8507, 0.482], ["O", 0.0263, 0.5367, 0.4555], ["Zn", 0.3187, 0.3368, 0.834], ["O", 0.5751, 0.0591, 0.8206], ["Al", 0.2032, 0.3756, 0.9201], ["O", 0.3927, 0.7555, 0.8152], ["O", 0.8113, 0.5177, 0.9488], ["O", 0.0933, 0.1258, 0.9933], ["O", 0.6981, 0.0627, 0.8836], ["O", 0.686, 0.526, 0.672], ["O", 0.6536, 0.6041, 0.4255], ["O", 0.7355, 0.6997, 0.9058], ["Zn", 0.7871, 0.0967, 0.6595], ["Zn", 0.93, 0.988, 0.582], ["O", 0.6048, 0.6254, 0.9785], ["O", 0.5049, 0.0467, 0.4591], ["O", 0.919, 0.8686, 0.7585], ["O", 0.2888, 0.3339, 0.6185], ["O", 0.3767, 0.8781, 0.4285], ["O", 0.9273, 0.1372, 0.8402], ["O", 0.3115, 0.1706, 0.8039], ["Zn", 0.0204, 0.4781, 0.7645], ["Zn", 0.9522, 0.7159, 0.5535], ["Zn", 0.6686, 0.0414, 0.5631], ["Zn", 0.4598, 0.3712, 0.9201], ["Zn", 0.2873, 0.6094, 0.9046], ["O", 0.9275, 0.5144, 0.7161], ["O", 0.3534, 0.298, 0.6944], ["Zn", 0.714, 0.7932, 0.5969], ["O", 0.9216, 0.2112, 0.5181], ["O", 0.2686, 0.4875, 0.9509], ["O", 0.0419, 0.7682, 0.6924], ["Zn", 0.7781, 0.8621, 0.4921], ["Al", 0.7665, 0.5348, 0.8031], ["O", 0.1245, 0.6287, 0.991], ["O", 0.0845, 0.2969, 0.9452], ["Zn", 0.4299, 0.8364, 0.5626], ["O", 0.075, 0.0392, 0.5572], ["O", 0.1828, 0.1287, 0.7305], ["O", 0.7874, 0.2683, 0.6849], ["O", 0.6498, 0.8735, 0.757], ["Al", 0.8156, 0.0221, 0.9175], ["O", 0.8178, 0.6791, 0.8154], ["O", 0.309, 0.8167, 0.6788], ["Zn", 0.6297, 0.8258, 0.9302], ["O", 0.1665, 0.0345, 0.6442], ["O", 0.879, 0.8244, 0.5908], ["O", 0.4321, 0.2597, 0.5149], ["Zn", 0.1199, 0.352, 0.6249], ["O", 0.8718, 0.3727, 0.4275], ["Al", 0.0541, 0.7998, 0.8931], ["O", 0.0199, 0.2996, 0.5816], ["Al", 0.2785, 0.1111, 0.9046], ["Al", 0.0154, 0.2067, 0.9042], ["O", 0.763, 0.3937, 0.593], ["O", 0.613, 0.1313, 0.9867], ["O", 0.165, 0.3879, 0.7541], ["O", 0.0666, 0.8547, 0.8404], ["Al", 0.4765, 0.166, 0.7962], ["O", 0.8131, 0.9375, 0.8271], ["O", 0.2112, 0.7706, 0.9051], ["Zn", 0.5577, 0.9598, 0.6441], ["Zn", 0.4597, 0.127, 0.7027], ["Al", 0.619, 0.3562, 0.8547], ["O", 0.2052, 0.7283, 0.4538], ["O", 0.7369, 0.2662, 0.8361], ["Zn", 0.6901, 0.3586, 0.6458], ["Al", 0.8926, 0.2966, 0.8358], ["O", 0.4911, 0.7157, 0.7297], ["O", 0.8044, 0.0964, 0.6022], ["O", 0.9508, 0.7543, 0.9585], ["Zn", 0.3337, 0.1081, 0.5143], ["O", 0.4536, 0.5503, 0.8941], ["Zn", 0.2587, 0.5385, 0.7681], ["Al", 0.6284, 0.7851, 0.714], ["O", 0.2863, 0.8541, 0.5947], ["O", 0.3462, 0.9421, 0.5202], ["Al", 0.2029, 0.2831, 0.7169]]}, "structure_after_r2scan": {"lattice_angstrom": [[10.99, 0.0, 0.0], [0.0, 10.99, 0.0], [0.0, 0.0, 33.431]], "sites_fractional": [["Si", 0.0187, 0.0416, 0.4112], ["Si", 0.2282, 0.2404, 0.4088], ["Si", 0.9691, 0.4836, 0.417], ["Si", 0.2681, 0.7711, 0.4122], ["Si", 0.4678, 0.9921, 0.4126], ["Si", 0.7757, 0.2671, 0.413], ["Si", 0.5372, 0.5359, 0.413], ["Si", 0.7023, 0.7556, 0.4292], ["Ge", 0.1143, 0.3861, 0.3706], ["Si", 0.368, 0.13, 0.3692], ["Ge", 0.1192, 0.8786, 0.3744], ["Si", 0.3838, 0.6323, 0.3729], ["Ge", 0.6186, 0.3686, 0.3753], ["Si", 0.8807, 0.1384, 0.3685], ["Ge", 0.6252, 0.8815, 0.3748], ["Si", 0.8891, 0.6086, 0.3666], ["Si", 0.0022, 0.2558, 0.327], ["Ge", 0.2468, 0.9984, 0.3286], ["Si", 0.0015, 0.7521, 0.33], ["Ge", 0.2551, 0.5069, 0.3305], ["Si", 0.4993, 0.2488, 0.3296], ["Ge", 0.753, 0.0035, 0.3304], ["Si", 0.5037, 0.7544, 0.33], ["Ge", 0.7454, 0.4946, 0.3295], ["Si", 0.1236, 0.1264, 0.2876], ["Si", 0.3764, 0.3736, 0.2876], ["Si", 0.1236, 0.6264, 0.2876], ["Si", 0.3764, 0.8736, 0.2876], ["Si", 0.6236, 0.1264, 0.2876], ["Si", 0.8764, 0.3736, 0.2876], ["Si", 0.6236, 0.6264, 0.2876], ["Si", 0.8764, 0.8736, 0.2876], ["Si", 0.9986, 0.0014, 0.2475], ["Si", 0.2514, 0.2486, 0.2475], ["Si", 0.9986, 0.5014, 0.2475], ["Si", 0.2514, 0.7486, 0.2475], ["Si", 0.4986, 0.0014, 0.2475], ["Si", 0.7514, 0.2486, 0.2475], ["Si", 0.4986, 0.5014, 0.2475], ["Si", 0.7514, 0.7486, 0.2475], ["Ge", 0.1236, 0.3736, 0.2064], ["Si", 0.3764, 0.1264, 0.2064], ["Ge", 0.1236, 0.8736, 0.2064], ["Si", 0.3764, 0.6264, 0.2064], ["Ge", 0.6236, 0.3736, 0.2064], ["Si", 0.8764, 0.1264, 0.2064], ["Ge", 0.6236, 0.8736, 0.2064], ["Si", 0.8764, 0.6264, 0.2064], ["Si", 0.9986, 0.2486, 0.1644], ["Ge", 0.2514, 0.0014, 0.1644], ["Si", 0.9986, 0.7486, 0.1644], ["Ge", 0.2514, 0.5014, 0.1644], ["Si", 0.4986, 0.2486, 0.1644], ["Ge", 0.7514, 0.0014, 0.1644], ["Si", 0.4986, 0.7486, 0.1644], ["Ge", 0.7514, 0.5014, 0.1644], ["Si", 0.1236, 0.1264, 0.1233], ["Si", 0.3764, 0.3736, 0.1233], ["Si", 0.1236, 0.6264, 0.1233], ["Si", 0.3764, 0.8736, 0.1233], ["Si", 0.6236, 0.1264, 0.1233], ["Si", 0.8764, 0.3736, 0.1233], ["Si", 0.6236, 0.6264, 0.1233], ["Si", 0.8764, 0.8736, 0.1233], ["Si", 0.9971, 0.9993, 0.0817], ["Si", 0.2523, 0.2498, 0.0831], ["Si", 0.0027, 0.4981, 0.0837], ["Si", 0.2484, 0.7533, 0.0817], ["Si", 0.4968, 0.9966, 0.0835], ["Si", 0.7529, 0.2477, 0.0824], ["Si", 0.5013, 0.5012, 0.082], ["Si", 0.7516, 0.7479, 0.082], ["Ge", 0.1208, 0.3685, 0.0412], ["Si", 0.3785, 0.1264, 0.0432], ["Ge", 0.1195, 0.8744, 0.0375], ["Si", 0.3786, 0.631, 0.0422], ["Ge", 0.6256, 0.3729, 0.0403], ["Si", 0.8843, 0.1321, 0.0405], ["Ge", 0.6149, 0.8657, 0.0413], ["Si", 0.8857, 0.625, 0.0425], ["Si", 0.0097, 0.253, 0.9937], ["Ge", 0.2223, 0.0383, 0.0007], ["Si", 0.0217, 0.7205, 0.9981], ["Ge", 0.238, 0.5158, 0.0043], ["Si", 0.5196, 0.2258, 0.0017], ["Ge", 0.7269, 0.0185, 0.0044], ["Si", 0.5079, 0.7287, 0.9971], ["Ge", 0.7914, 0.471, 0.0016], ["O", 0.3907, 0.0141, 0.8855], ["O", 0.5157, 0.3206, 0.623], ["Al", 0.0594, 0.184, 0.5419], ["Zn", 0.3359, 0.8753, 0.9232], ["O", 0.4606, 0.8117, 0.9589], ["O", 0.7548, 0.0729, 0.7716], ["Zn", 0.5857, 0.1534, 0.4917], ["O", 0.4137, 0.531, 0.659], ["Al", 0.2643, 0.8896, 0.6416], ["O", 0.3676, 0.451, 0.8004], ["O", 0.9466, 0.0155, 0.452], ["Zn", 0.2366, 0.6414, 0.5043], ["Al", 0.4669, 0.5431, 0.5089], ["O", 0.6087, 0.0497, 0.6823], ["O", 0.8732, 0.3279, 0.984], ["Zn", 0.7083, 0.7598, 0.8508], ["Al", 0.3545, 0.6459, 0.6946], ["O", 0.6321, 0.6226, 0.5982], ["Zn", 0.6159, 0.5581, 0.9233], ["O", 0.744, 0.9392, 0.9562], ["O", 0.4164, 0.0138, 0.7529], ["O", 0.2993, 0.2718, 0.8983], ["Zn", 0.0384, 0.5074, 0.8536], ["O", 0.1228, 0.1042, 0.8882], ["Zn", 0.9536, 0.714, 0.7972], ["Zn", 0.524, 0.4028, 0.7725], ["Al", 0.8441, 0.0936, 0.4826], ["Al", 0.5643, 0.5996, 0.6445], ["Al", 0.7281, 0.0791, 0.8271], ["Al", 0.7629, 0.9132, 0.7724], ["O", 0.6439, 0.18, 0.5463], ["Zn", 0.6818, 0.1632, 0.7284], ["Al", 0.2597, 0.0331, 0.7664], ["O", 0.7394, 0.1908, 0.4537], ["O", 0.5375, 0.2346, 0.7553], ["O", 0.5744, 0.4665, 0.5391], ["Zn", 0.1683, 0.7828, 0.7251], ["Zn", 0.9349, 0.4508, 0.5878], ["Zn", 0.7609, 0.2888, 0.9375], ["O", 0.7617, 0.707, 0.7054], ["Zn", 0.4476, 0.8298, 0.7733], ["Zn", 0.2153, 0.787, 0.8212], ["Zn", 0.9223, 0.3401, 0.6803], ["O", 0.9731, 0.6409, 0.8875], ["O", 0.0683, 0.238, 0.6783], ["O", 0.2106, 0.88, 0.7708], ["Al", 0.9464, 0.957, 0.8434], ["O", 0.2187, 0.5906, 0.7178], ["O", 0.9289, 0.9172, 0.895], ["O", 0.63, 0.3643, 0.9075], ["O", 0.7479, 0.9932, 0.5069], ["O", 0.874, 0.1576, 0.923], ["O", 0.2777, 0.023, 0.9508], ["O", 0.8888, 0.9651, 0.6875], ["Zn", 0.1767, 0.8781, 0.548], ["Zn", 0.4409, 0.5776, 0.8369], ["O", 0.6204, 0.7921, 0.4679], ["Al", 0.3002, 0.3292, 0.4968], ["O", 0.5626, 0.8302, 0.8751], ["Al", 0.538, 0.9848, 0.8679], ["Zn", 0.055, 0.5754, 0.6827], ["Al", 0.758, 0.5433, 0.7106], ["O", 0.4862, 0.2533, 0.8367], ["O", 0.8511, 0.5603, 0.5561], ["O", 0.6738, 0.5026, 0.7534], ["O", 0.1909, 0.4809, 0.8797], ["O", 0.4381, 0.2817, 0.9673], ["O", 0.5804, 0.8944, 0.5883], ["O", 0.1943, 0.2247, 0.5173], ["O", 0.6137, 0.4712, 0.8292], ["Zn", 0.8134, 0.2258, 0.5658], ["Zn", 0.0045, 0.7125, 0.4716], ["O", 0.0116, 0.4622, 0.642], ["O", 0.132, 0.1339, 0.4227], ["Zn", 0.5268, 0.3015, 0.5636], ["Al", 0.3858, 0.3598, 0.65], ["Zn", 0.2533, 0.1226, 0.626], ["Al", 0.892, 0.8132, 0.7057], ["Zn", 0.0441, 0.0514, 0.688], ["O", 0.5018, 0.5149, 0.4587], ["O", 0.5535, 0.7522, 0.6644], ["O", 0.3762, 0.0107, 0.6498], ["O", 0.8666, 0.4012, 0.8006], ["Al", 0.7027, 0.5097, 0.5677], ["O", 0.0989, 0.7324, 0.5255], ["O", 0.3154, 0.4804, 0.5123], ["O", 0.9822, 0.3285, 0.8679], ["O", 0.2921, 0.3082, 0.4452], ["O", 0.0722, 0.5796, 0.7988], ["Al", 0.8654, 0.6417, 0.9264], ["O", 0.8434, 0.7609, 0.4414], ["O", 0.4219, 0.697, 0.5191], ["Zn", 0.4582, 0.8485, 0.4834], ["O", 0.0236, 0.5445, 0.4556], ["Zn", 0.3163, 0.3032, 0.8352], ["O", 0.5653, 0.0347, 0.8188], ["Al", 0.1953, 0.38, 0.9204], ["O", 0.3753, 0.7304, 0.8166], ["O", 0.7997, 0.5138, 0.9492], ["O", 0.0923, 0.1273, 0.987], ["O", 0.6883, 0.0428, 0.8822], ["O", 0.6659, 0.5031, 0.6705], ["O", 0.6608, 0.6216, 0.4116], ["O", 0.729, 0.6947, 0.906], ["Zn", 0.774, 0.0715, 0.6576], ["Zn", 0.9681, 0.9684, 0.5948], ["O", 0.5978, 0.6287, 0.9776], ["O", 0.5007, 0.0424, 0.4566], ["O", 0.8972, 0.8369, 0.7583], ["O", 0.2768, 0.2915, 0.6168], ["O", 0.375, 0.8746, 0.426], ["O", 0.9138, 0.1098, 0.8329], ["O", 0.3029, 0.1472, 0.8019], ["Zn", 0.9961, 0.4466, 0.764], ["Zn", 0.9184, 0.7291, 0.5454], ["Zn", 0.6959, 0.0107, 0.5618], ["Zn", 0.4444, 0.3807, 0.9227], ["Zn", 0.2816, 0.6115, 0.9076], ["O", 0.9083, 0.4889, 0.715], ["O", 0.3379, 0.2736, 0.694], ["Zn", 0.7236, 0.7793, 0.5892], ["O", 0.9175, 0.1844, 0.5178], ["O", 0.2789, 0.4758, 0.9532], ["O", 0.0266, 0.7402, 0.6951], ["Zn", 0.7802, 0.8191, 0.5023], ["Al", 0.7436, 0.5104, 0.8007], ["O", 0.1293, 0.626, 0.9862], ["O", 0.0704, 0.3061, 0.9437], ["Zn", 0.4303, 0.8213, 0.5634], ["O", 0.0965, 0.0365, 0.5609], ["O", 0.171, 0.0982, 0.7292], ["O", 0.7746, 0.2442, 0.6833], ["O", 0.627, 0.8444, 0.7564], ["Al", 0.8106, 0.0127, 0.9152], ["O", 0.7956, 0.6525, 0.8153], ["O", 0.2864, 0.7847, 0.6797], ["Zn", 0.6235, 0.8204, 0.9309], ["O", 0.137, 0.9927, 0.6418], ["O", 0.8903, 0.8154, 0.5977], ["O", 0.4298, 0.2433, 0.5146], ["Zn", 0.1113, 0.325, 0.6254], ["O", 0.8689, 0.3772, 0.4264], ["Al", 0.0415, 0.7875, 0.895], ["O", 0.0134, 0.2898, 0.5795], ["Al", 0.2731, 0.1094, 0.9047], ["Al", 0.0144, 0.2086, 0.903], ["O", 0.7572, 0.3761, 0.594], ["O", 0.6323, 0.142, 0.9831], ["O", 0.1413, 0.358, 0.752], ["O", 0.0517, 0.8323, 0.8389], ["Al", 0.4681, 0.1401, 0.7936], ["O", 0.7947, 0.9117, 0.8255], ["O", 0.2032, 0.7706, 0.9035], ["Zn", 0.5397, 0.9296, 0.6438], ["Zn", 0.4414, 0.1051, 0.7002], ["Al", 0.6103, 0.3308, 0.8556], ["O", 0.2032, 0.7213, 0.4518], ["O", 0.7302, 0.2417, 0.8382], ["Zn", 0.6763, 0.337, 0.6447], ["Al", 0.8854, 0.2711, 0.8313], ["O", 0.4638, 0.6826, 0.7321], ["O", 0.8203, 0.0775, 0.6023], ["O", 0.9569, 0.7489, 0.9544], ["Zn", 0.3232, 0.099, 0.5178], ["O", 0.4495, 0.5451, 0.8956], ["Zn", 0.2335, 0.5067, 0.7686], ["Al", 0.603, 0.7492, 0.7154], ["O", 0.2833, 0.8281, 0.5944], ["O", 0.3452, 0.9343, 0.5212], ["Al", 0.1871, 0.2539, 0.7156]]}, "definitions": "The barrier for holes is the channel's valence edge less the insulator's, and that for electrons is the insulator's conduction edge less the channel's. By our own rule, the glass's valence edge passes over one filled level for every 20 anions, which in oxides usually puts it 0.2 to 0.7 eV under the highest, and with nitrogen can put it further. Its conduction edge passes over up to as many empty levels that are spread over fewer than ten atoms.", "run_times": ["r²SCAN and HSE06 on the channel's crystal in our DFT code (8 atoms): 120 s on 16 vCPUs (Intel Xeon).", "melt, quench and vibrations of the glass with PET-MAD, 6 runs (132 atoms): 1,769 to 4,527 s each on 4 vCPUs (AMD EPYC, Intel Xeon).", "r²SCAN relaxation of the glass in our DFT code, 6 runs (132 atoms): 262 to 813 s each on 16 vCPUs (Intel Xeon).", "levels of the glass in our DFT code, once with HSE06 and twice with dielectric-dependent PBE0, 6 runs (132 atoms): 365 to 1,210 s each on 16 vCPUs (AMD EPYC, Intel Xeon).", "melt and quench of the insulator on the channel with PET-MAD, 10 runs (258 atoms): 641 to 1,588 s each on 16 vCPUs (AMD EPYC, Intel Xeon).", "r²SCAN relaxation of the stack in our DFT code, 10 runs (258 atoms): 166 to 544 s each on 16 vCPUs (AMD EPYC, Intel Xeon)."]}